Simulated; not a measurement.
{"formula": "BiTaO4", "space_group": "Pnna", "property": "point defect", "of": {"defect": "Pb on Bi's site"}, "method": {"name": "r²SCAN supercell at one k-point, searched from several starting structures in PBEsol, corrected for its size, and set against HSE06's band edges", "program": "VASP 6.6.1, with our DFT code for the band edges and the permittivity, and pydefect 0.10.1 for the correction", "known_error": "Twenty-four acceptors' levels were 0.26 eV from measured ones on average, and mostly too deep; formation energies were 0.5 eV off for Schottky and Frenkel pairs, nearly all in halides, and a like calculation of neutral oxygen vacancies was 0.8 eV off."}, "notes": ["Charges from +1 to −1 were calculated, in a supercell of 96 atoms whose images lie 11.3 Å apart. There, at one mean-value k-point, away from Γ, VASP relaxed nine defect structures with PBEsol, and then, with r²SCAN, the best at each charge that the defect held. A relaxation stops, often at its first step in the second functional, once it is predicted to gain under 4 meV more in the first or 8 meV in the second, and that gain is counted. One that runs out of steps may have up to 50 meV left. The size correction (after Kumagai and Oba) uses a static permittivity of 30 to 112 by axis.", "Spin–orbit coupling is left out, and could move a level in the 6p shell of Pb by half an eV or more, though hardly one in its 6s shell.", "Only the nearest neighbours are listed, so longer bonds may be left out. In such a compound of Bi and Ta, HSE06's gap may be too wide as well as too narrow, and the levels' depths err with it. The edges' error also passes into the formation energies of charged states, and of those with a shallow or localised carrier.", "The remaining notes are on the crystal's structure and ground state.", "With spin–orbit coupling a gap in r²SCAN is usually too narrow, so it needn't be nearer the real one than the gap without."], "caution": "Some of these results are doubtful; see the notes after them.", "values": {"host_band_gap_eV": 4.45, "stable_charges": [-1], "further_charges_may_be_stable": true, "transition_levels": [], "formation_energy_with_fermi_level_at_valence_band_top_eV": {"-1": 2.39}, "formation_energy_with_fermi_level_in_mid_gap_eV": 0.16, "growth_for_these_energies": {"favours_the_defect": "most", "chemical_potentials_from_elements_at_0_K_eV": {"Pb": -1.55, "Bi": -1.66}, "in_equilibrium_with": ["O₂ gas at 1000 K and 1 bar", "solid Pb₁₄Ta₁₀O₃₉ (structure by analogy)", "solid Pb₃Ta₄O₁₃ (structure by analogy)"]}}, "structure": {"cell": {"a": 5.66, "b": 11.801, "c": 4.985}, "sites": [["Bi", "4c", 0.25, 0, 0.2209], ["Ta", "4d", 0.6361, 0.25, 0.25], ["O", "8e", 0.0849, 0.0977, 0.9123], ["O", "8e", 0.1435, 0.6959, 0.0058]], "relaxed_in": "r²SCAN", "starting_structure": "a measured one from the Crystallography Open Database"}, "ground_state": {"method": "r²SCAN", "program": "our DFT code", "energy_above_hull_meV_per_atom": 0, "magnetic_order": "none"}, "notes_on_the_results": {"notes": ["Aligned by the mean electrostatic potential, HSE06's valence-band top lies 0.67 eV below r²SCAN's, and its conduction-band bottom 0.28 eV above r²SCAN's, whose gap is 3.50 eV with the supercell's settings. These values leave out spin–orbit coupling, which narrows the ground state's gap by 0.27 eV. Unless it is said below, a deep level stays put while those edges move, so its depth changes by that edge's shift.", "At a charge of −1, it has 6 O at 2.29 to 2.76 Å, where Bi had 6 O at 2.14 to 2.75 Å. At a charge of +1, it has 6 O at 2.16 to 2.37 Å, where Bi had 4 O at 2.14 to 2.32 Å.", "The following capture's numbers are only for information, and aren't settled, since the energy of one of its two charges isn't. At a charge of 0 the defect can capture an electron from the conduction-band bottom, which frees 3.59 eV. The atoms then move, by 2.3 amu^½ Å in mass-weighted distance, and give 0.75 eV to phonons, so the emission peaks at 2.84 eV. Of that relaxation, 0.29 eV is the correction for the cell's size, mostly for the ions' polarisation beyond it. The motion and its forces are only those within the cell. By the forces that set off that motion, the phonons' mean energy is 60 meV, and so the Huang–Rhys factor is 12. That makes the band 0.50 eV wide at half its height in the cold, and 0.55 eV at 300 K. The two states' parabolas cross 2.7 eV up, which is the classical barrier to capture without light. Any error in HSE06's gap passes into these energies. This capture is at the level (0/−1), 0.86 eV above the valence-band top and 3.59 eV below the conduction-band bottom. That isn't among the levels above, since the state at a charge of 0 misses being stable by 0.12 eV where it comes nearest. In that state, with one unpaired electron and 51% of the atoms' spin on one Pb and two O, it has 6 O at 2.22 to 2.64 Å, where Bi had 6 O at 2.14 to 2.75 Å.", "At a charge of +1, but for the move of the valence-band top to HSE06's, holes are bound hardly more deeply than in the perfect crystal, if at all, and may lie on the host. So that charge isn't counted. Whether a charge more positive than −1 is stable isn't known, since that turns on an energy that this method can't give.", "These numbers aren't settled, and are only for information. With the Fermi level at the valence-band top, the formation energy came out at 0.43 eV at a charge of +1 and 1.52 eV at 0. Counted from the valence-band top, the runs put the level (+1/−1) at 0.98 eV.", "O₂ is taken as no richer than at 1000 K and 1 bar, and all else is at 0 K. With the Fermi level less than 2.07 eV below the conduction-band bottom its energy is below zero, so it would form until it had pushed the Fermi level back.", "The remaining notes are on the crystal's structure and ground state.", "Without spin–orbit coupling, a wide gap in r²SCAN of an oxide of Bi is typically within about 10% of the measured edge of absorption."]}, "run_times": {"this_property": ["Our DFT code, r²SCAN single point (24 atoms, 24 k-points): 12 s on 4 vCPUs (AMD EPYC).", "Our DFT code, HSE06 single point with band energies (24 atoms, 18 k-points, bands at 3 k-points): 68 s on 16 vCPUs (AMD EPYC).", "Our DFT code, r²SCAN single point with band energies (24 atoms, 64 k-points, bands at 4 k-points): 22 s on 4 vCPUs (AMD EPYC).", "Our DFT code, r²SCAN DFPT Γ-point phonons, permittivity and Born charges with their ground state (24 atoms, 24 k-points, further k-points of its own for the field's response): 68 s on 16 vCPUs (AMD EPYC).", "Our DFT code, r²SCAN DFPT Γ-point phonons with their ground state (24 atoms, 120 k-points): 2.3 min on 16 vCPUs (AMD EPYC).", "pydefect, finite-size charge corrections, 17 runs: 2 to 3 s each on 4 vCPUs, summing to 41 s.", "Its runs, timed or not, include those on the perfect crystal, and any on an element, but not those behind its hull of competing phases."]}}